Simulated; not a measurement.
{"formula": "Mg6CdZnO8", "space_group": "P4/mmm", "property": "point defect", "of": {"defect": "interstitial H"}, "method": {"name": "HSE06 supercell at one k-point, with the atoms held where r²SCAN left them after a search in PBEsol, and corrected for its size", "program": "VASP 6.6.1, with our DFT code for the band gap and the permittivities, and pydefect 0.10.1 for the correction", "known_error": "Hydrogen's levels were 0.09 eV from measured ones on average in eight semiconductors."}, "notes": ["Charges from +1 to −1 were calculated, in a supercell of 80 atoms whose images lie 9.6 Å apart. There, at one mean-value k-point, away from Γ, VASP relaxed twelve defect structures with PBEsol, and then, with r²SCAN, the best at each charge that the defect held. A relaxation stops, often at its first step in the second functional, once it is predicted to gain under 4 meV more in the first or 8 meV in the second, and that gain is counted. One that runs out of steps may have up to 50 meV left. The size correction (after Kumagai and Oba) uses a static permittivity of 12.9 to 15.3 by axis.", "Only its likeliest places were calculated, so a lower one may have been missed. Only the nearest neighbours are listed, so longer bonds may be left out.", "The remaining notes are on the crystal's structure and ground state.", "The gap of an oxide of Zn, Cd, In or tetravalent Sn in r²SCAN is often half the real one."], "caution": "Some of these results are doubtful; see the notes after them.", "values": {"host_band_gap_eV": 2.96, "stable_charges": [1, -1], "transition_levels": [{"charges": "+1/-1", "above_valence_band_eV": 2.68, "below_conduction_band_eV": 0.29}]}, "structure": {"cell": {"a": 4.32, "c": 8.57}, "sites": [["Mg", "1a", 0, 0, 0], ["Mg", "1b", 0, 0, 0.5], ["Mg", "4i", 0, 0.5, 0.2565], ["Cd", "1c", 0.5, 0.5, 0], ["Zn", "1d", 0.5, 0.5, 0.5], ["O", "2e", 0, 0.5, 0.5], ["O", "2f", 0, 0.5, 0], ["O", "2g", 0, 0, 0.25], ["O", "2h", 0.5, 0.5, 0.2651]], "relaxed_in": "r²SCAN", "starting_structure": "a calculated one from the Materials Project"}, "ground_state": {"method": "r²SCAN", "program": "our DFT code", "energy_above_hull_meV_per_atom": 79, "magnetic_order": "none"}, "notes_on_the_results": {"notes": ["VASP then ran HSE06 on three of the defect's structures and on the perfect cell, with the atoms held. Those are the states that were stable in r²SCAN or might become so, and the hybrid hasn't tested any other charge. The valence-band top is the perfect cell's highest level, moved by r²SCAN's step from its k-point to the true top, and the gap of 3.0 eV is HSE06's by our DFT code.", "As the Fermi level rises through the gap, the defect's charge goes from +1 to −1. (+1/−1) lies 2.68 eV above the valence-band top and 0.29 eV below the conduction-band bottom. It takes more than one electron at once (negative U), and there the charge 0 lies 0.27 eV higher by a hydrogen-like estimate.", "Counting from the valence-band top, the study from r²SCAN's energies, in the same gap, has (+1/−1) at 2.64 eV.", "At a charge of +1, it has 1 O at 0.96 Å. At a charge of −1, it has 3 Mg at 1.82 Å, 1 Cd at 1.92 Å and 1 O at 2.06 Å.", "HSE06 often makes so wide a gap too narrow, by a few tenths of an eV or, in the widest, by over 2 eV, so levels may lie further from one edge or both than is given, and one just inside the true gap may be missed.", "Another form of this crystal is 1 meV per atom lower, so this one may be unstable to a distortion that this supercell can't hold."]}, "run_times": {"this_property": ["Our DFT code, r²SCAN single point (16 atoms, 64 k-points): 8 s on 4 vCPUs (Intel Xeon).", "Our DFT code, HSE06 single point (16 atoms, 64 k-points): 21 s on 16 vCPUs (Intel Xeon).", "Our DFT code, r²SCAN single point with band energies (16 atoms, 128 k-points, bands at 4 k-points): 10 s on 4 vCPUs (Intel Xeon).", "Our DFT code, r²SCAN DFPT Γ-point phonons, permittivity and Born charges with their ground state (16 atoms, 64 k-points, further k-points of its own for the field's response): 37 s on 16 vCPUs (AMD EPYC).", "pydefect, finite-size charge corrections, 14 runs: 2 to 3 s each on 4 vCPUs, summing to 35 s.", "Its runs, timed or not, include those on the perfect crystal, and the semilocal search for the defect's structures."]}}